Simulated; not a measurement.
{"formula": "ThRuGa2", "space_group": "P2_1/m", "property": "Mössbauer parameters", "of": {"nucleus": "99Ru"}, "method": {"name": "r²SCAN", "program": "dft", "known_error": "In our tests its isomer shifts missed 11 measured ones by 0.06 mm/s on average, of a range of 1.9."}, "notes": ["The parameters are for atoms at rest. Velocities are for the γ ray of 89.4 keV. The coupling is eQVzz, for the excited level's tabulated quadrupole moment Q of +231 mb (Stone, IAEA, INDC(NDS)-0833, 2021).", "The isomer shift is against Ru metal, from the density at the nucleus by a straight line that is fitted to the measured shifts of 11 sites. Four of those are complex ions, which we calculated in salts of our own choice. We haven't compared this nucleus's calculated couplings with measured ones.", "Spin–orbit coupling is left out, which can move the gradients at and beside Th. In our tests it moved some heavy elements' by next to nothing, and Bi's in Bi₂Se₃ by over half."], "structure": {"cell": {"a": 4.38, "b": 7.067, "c": 5.21, "beta": 107.6}, "sites": [["Th", "2e", 0.0436, 0.25, 0.1537], ["Ru", "2e", 0.8623, 0.25, 0.6057], ["Ga", "4f", 0.3986, 0.0564, 0.718]], "relaxed_in": "r²SCAN", "starting_structure": "a calculated one from the Open Quantum Materials Database"}, "values": {"sites": {"Ru": {"isomer_shift_mm_per_s": -0.29, "quadrupole_coupling_mm_per_s": 1.36, "Vzz_1e21_V_per_m2": 17.6, "asymmetry": 0.1, "Vzz_axis": "towards a neighbouring Th"}}}, "ground_state": {"method": "r²SCAN", "program": "dft", "energy_above_hull_meV_per_atom": 13, "magnetic_order": "none"}, "notes_on_the_results": {"notes": ["By Löwdin's projections, Ru's d orbitals hold 7.45 electrons, and dxy + dx²−y² − (dxz + dyz)/2 − dz² is +0.02, with z along the axis of Vzz. These counts move charge from anions to cations, so they compare only between sites with like neighbours, and to about 0.03 electron. A positive imbalance makes Vzz more positive, but uneven p orbitals, which aren't counted, often outweigh it."]}, "run_times": {"this_property": ["r²SCAN single point with electric field gradients, 2 runs (8 atoms): 27 s (1,152 k-points) and 44 s (2,560 k-points) on 16 vCPUs (Intel Xeon).", "r²SCAN single point (8 atoms, 600 k-points): 25 s on 16 vCPUs (Intel Xeon).", "Together these used 26 vCPU-minutes."]}}